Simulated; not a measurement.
{"formula": "Ag2FeSnS4", "space_group": "I-42m", "property": "barrier to an ion's migration", "of": {"ion": "Ag", "charge": 1, "mechanism": "vacancy", "path": "the easiest that leads in all three directions"}, "method": {"name": "r²SCAN in a supercell, on paths from nudged elastic bands in the learned potential PET-OMat", "program": "The DFT code, with UPET 0.3.1 and ASE 3.30 for the paths", "known_error": ""}, "notes": ["The barrier is the least energy, above the lowest form of one isolated vacancy, at which the hops that were found join into one network in three directions. The energy to make the vacancy, its binding to other defects, and zero-point motion are left out.", "The supercell has 64 atoms and repeats every 11.1 Å, with the crystal's lattice held. The vacancy is made by removing Ag⁺, against a uniform background charge, so no polaron goes with it.", "The potential's own figures and the size corrections come from structures that the learned potential PET-OMat relaxed and DFT didn't. The potential was trained on PBE, and has no notion of charge.", "Each energy has its own size correction, for the strain between the defect and its periodic copies, which the potential finds in a cell of 320 atoms.", "PET-OMat takes no spins as input, and learned mostly from parallel ones.", "The search follows a limited number of forms and hops, and can miss a lower path.", "Fixed settings of the search for hops, unless a run says otherwise: BFGS relaxes the defect's forms to 0.015 eV/Å or for 150 steps, whichever comes first. Each hop is first relaxed halfway along, in up to 5 of the roomiest ways past the atoms in between. Only hops that may bear on a barrier, and a few more, get a band, by one of those ways. Another way gets one only if its middle lies below that band's top, so a lower way can be missed. A band starts with 5 to 9 images between its ends, and has springs of 1 eV/Å² and the improved tangent. FIRE moves it to 0.3 eV/Å or for 25 steps, and then, with its top image climbing and looser limits for the others, to 0.04 eV/Å or for 80 steps. A band that passes a resting place is split there. A top image that hasn't settled is then moved on its own, by BFGS. A hop is given up if its ends relax to other places, if over 0.12 eV/Å is left on its top image, or if an atom jumps over 2.2 Å between images. In a larger cell BFGS relaxes each form and saddle to 0.01 eV/Å or for 110 steps, with a saddle kept from moving along its unstable mode, or along its band if none is found. It counts as lost there if its fastest atom's distance to one of its 4 nearest neighbours changes by over 0.3 Å. Any band still running 120 minutes into the search is stopped, and so is any relaxation at 180 minutes.", "Fixed settings of the denser bands in PET-OMat: up to 12 hops that still have no saddle, and may decide the easiest path or the barrier that was asked for, get such bands from two starts, and keep the lower. Those have 7 to 35 images between their ends, whatever number the run has set, and springs of 5 eV/Å². FIRE moves them whole for up to 250 steps, and only then do their top images climb, by BFGS. They are given up 220 minutes into the search, and in this potential the search's other two limits on time are 180 minutes longer than usual.", "Fixed settings of DFT's correction of a hop: it takes up to 10 quasi-Newton steps, which start from the potential's force constants and move no atom over 0.2 Å. They end once the next is predicted to change the energy by under 0.02 eV, or 0.06 after the last that is allowed, and that change is added. A saddle whose first forces reach 0.15 eV/Å (rms) is also tested by a step off it, if any step is left.", "The values leave out spin–orbit coupling.", "The remaining notes are on the crystal's structure and ground state.", "r²SCAN can choose the wrong magnetic order, or give one to a crystal that really has none."], "caution": "The crystal's structure or ground state is in some doubt; see the notes after the results.", "structure": {"cell": {"a": 5.542, "c": 11.906}, "sites": [["Ag", "4d", 0, 0.5, 0.25], ["Fe", "2a", 0, 0, 0], ["Sn", "2b", 0, 0, 0.5], ["S", "8i", 0.2407, 0.2407, 0.1139]], "relaxed_in": "r²SCAN", "starting_structure": "a calculated one from the Materials Project"}, "values": {"barrier_in_all_three_directions_eV": 1.4, "hops_calculated_in_DFT": [{"between": "two Ag sites", "length_Å": 5.95, "direction": "along c", "saddle_above_the_lowest_form_eV": 1.4}], "neighbours_of_the_moving_ion": {"at_the_limiting_saddle": "4 S at 2.52 Å and 2 Fe at 2.77 Å", "nearest_other_atom_there": "Sn at 2.98 Å", "nearest_S_there_had_they_not_moved": "2.38 Å", "nearest_S_when_it_is_on_its_lattice_site": "4 at 2.54 Å"}, "size_correction_in_the_barrier_eV": 0.01, "by_the_learned_potential_alone": {"barrier_in_all_three_directions_eV": 1.21, "energies_along_the_limiting_hop_without_size_correction_eV": [0.0, 0.2, 0.53, 0.85, 1.13, 1.2, 1.08, 0.81, 0.51, 0.18, 0.0], "limiting_hop_bows_by_Å": 0.0}}, "ground_state": {"method": "r²SCAN", "program": "dft", "energy_above_hull_meV_per_atom": 26, "magnetic_order": "antiferromagnetic"}, "notes_on_the_results": {"notes": ["For the vacancy, DFT's energy is that of a structure which the potential relaxed and DFT didn't, since DFT's forces on it were already small. The path also needs 1 other kind of hop, with a lower saddle, which this calculation left to the potential. The search tries no hop longer than 6.3 Å, and the 1.40 eV hop is nearly that long, so it may have missed a lower path.", "The supercell's net moment is 0.0 μB with the vacancy at rest, and 0.0 at the saddle. Each was started from one pattern of spins, and other states of the spins or orbitals, which weren't searched, could shift the barrier.", "On the potential's vacancy and saddle, r²SCAN found forces of 0.06 eV/Å (rms). Relaxing the saddle in r²SCAN moved atoms by up to 0.05 Å. That took 1 step for the saddle.", "Of 3 candidate hops, the potential has a finished band for each. With no correction for the cell's size, it has the limiting hop's top at 1.20 eV. The lowest hops that this calculation left to the potential are one of 3.92 Å along ⟨110⟩, with its top at 0.45 eV; one of 5.54 Å along a, at 1.01 eV.", "The easiest path, which crosses the crystal in the ab plane, takes 0.45 eV, by a calculation that rests partly on structures which only the potential relaxed.", "In the supercell the potential has 0.45 eV for the saddle that limits its own easiest path, and on the same structures, with no atom moved, a second potential, MACE-MPA-0, has 0.44 eV.", "The remaining notes are on the crystal's structure and ground state.", "Without a U, the gap in r²SCAN of a compound with moments on an open d shell can be several times too narrow."]}, "run_times": {"this_property": ["The learned potential PET-OMat, relaxations and nudged elastic bands for a vacancy's hops, then single points of the smaller cell in MACE-MPA-0 (63 atoms, at least 3 paths, minima and saddles relaxed again with 319 atoms): 80 s on 16 vCPUs (AMD EPYC).", "The learned potential PET-OMat, finite-difference Hessian to precondition DFT's steps, 2 runs (63 atoms): 34 to 51 s each on 4 vCPUs (AMD EPYC).", "r²SCAN single point, 3 runs (63 atoms, 9 k-points, spin-polarised, charged cell): 45 s to 2.0 min each on 16 vCPUs, summing to 4.6 min.", "Together these used 1.7 vCPU-hours."]}}